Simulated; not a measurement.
{"formula": "Mn3Nb(PO4)6", "space_group": "R3", "property": "plasma frequency and Fermi velocity", "method": {"name": "r²SCAN+U (U = 1.7 eV on Mn)", "program": "The DFT code and BoltzTraP2 26.3.1", "known_error": "In our tests on 28 metals, its plasma frequencies missed the measured ones by 13% in the median and were mostly too high, most of all in the magnets Fe and FeSn, at 1.7 and 2.6 times the measured."}, "notes": ["BoltzTraP2 interpolated the bands from 226 irreducible k-points. The sums over the Fermi surface are at 300 K, without spin–orbit coupling. The plasma frequency is Drude's, unscreened. All electrons are taken to have one mean free path λ, which isn't calculated. Correlations that make electrons heavier are left out.", "These figures depend on the U, and this method can leave a real Mott insulator metallic.", "These are the figures of the magnetic order that is given, and can change much with that order.", "The remaining notes are on the crystal's structure and ground state.", "r²SCAN+U can choose the wrong magnetic order, or give one to a crystal that really has none."], "caution": "The crystal's structure or ground state is in some doubt; see the notes after the results.", "values": {"plasma_frequency_eV": 0.33, "rms_fermi_velocity_1e5_m_per_s": 0.34, "resistivity_times_mean_free_path_1e-16_ohm_m2": 175, "lowest_plasma_frequency_eV": 0.27, "highest_plasma_frequency_eV": 0.41, "resistivity_times_mean_free_path_along_best_axis_1e-16_ohm_m2": 119, "resistivity_times_mean_free_path_along_worst_axis_1e-16_ohm_m2": 228, "spin_polarisation_of_current_percent": 99}, "structure": {"cell": {"a": 8.211, "c": 21.7}, "sites": [["Mn", "3a", 0, 0, 0], ["Mn", "3a", 0, 0, 0.2114], ["Mn", "3a", 0, 0, 0.5069], ["Nb", "3a", 0, 0, 0.7205], ["P", "9b", 0.0046, 0.2909, 0.606], ["P", "9b", 0.0137, 0.7289, 0.1104], ["O", "9b", 0.0784, 0.2177, 0.2606], ["O", "9b", -0.022, 0.7943, 0.7708], ["O", "9b", 0.0825, 0.218, 0.5551], ["O", "9b", 0.018, 0.821, 0.0489], ["O", "9b", 0.1432, 0.4722, 0.3334], ["O", "9b", 0.1946, 0.7383, 0.829], ["O", "9b", 0.1428, 0.5009, 0.6128], ["O", "9b", 0.2107, 0.7631, 0.1231]], "relaxed_in": "r²SCAN+U (U = 1.7 eV on Mn)", "starting_structure": "a calculated one from the Materials Project"}, "ground_state": {"method": "r²SCAN+U", "program": "dft", "energy_above_hull_meV_per_atom": 44, "magnetic_order": "ferrimagnetic", "kind_of_order_is_decided_in_this_method": false}, "notes_on_the_results": {"notes": ["The plasma frequency is 0.27 eV in the ab plane and 0.41 along c, with a root mean square of 0.33.", "The resistivity times λ is 228 × 10⁻¹⁶ Ω m² in the ab plane and 119 along c, with a harmonic mean of 175.", "The mean plasma frequency is 0.33 eV for the majority spin and 0.03 eV for the minority spin, which add in squares. In these sums the two spins have 0.44 and 0.00 states per eV and atom. With one relaxation time, the current's spin polarisation is 99%, in favour of the majority spin.", "The remaining notes are on the crystal's structure and ground state.", "The crystal's relaxation moved far from the starting structure.", "The magnetic order is undecided, since the lowest states are too close to rank with confidence.", "The ground state's Fermi level lies less than 0.1 eV below a gap of about 1.8 eV, with 1 hole between them for every 34 atoms. A functional without exact exchange, or a high symmetry, can spread out a carrier that the real crystal traps.", "The crystal comes out as a metal with its U, which suits insulators: a U favours moments, and an order of charges or orbitals that would open a gap can be missed."]}, "run_times": {"this_property": ["r²SCAN+U single point with band energies, 5 runs (34 atoms, 6×6×6 k-mesh, spin-polarised): from 66 s (bands at 40 k-points) to 3.8 min (bands at 320 k-points) on 16 vCPUs (AMD EPYC), summing to 13 min.", "BoltzTraP2, band interpolation and Boltzmann transport, 3 runs (34 atoms, 15 bands): from 5 s (40 irreducible k-points) to 6 s (226 irreducible k-points) on 4 vCPUs (AMD EPYC), summing to 17 s.", "Together these used 3.6 vCPU-hours."]}}